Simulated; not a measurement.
{"formula": "SrHfSb2", "space_group": "R-3m", "property": "plasma frequency and Fermi velocity", "method": {"name": "r²SCAN+rVV10", "program": "The DFT code and BoltzTraP2 26.3.1", "known_error": "In our tests on 28 metals, its plasma frequencies missed the measured ones by 13% in the median and were mostly too high, most of all in the magnets Fe and FeSn, at 1.7 and 2.6 times the measured."}, "notes": ["BoltzTraP2 interpolated the bands from 512 irreducible k-points. The sums over the Fermi surface are at 300 K, without spin–orbit coupling. The plasma frequency is Drude's, unscreened. All electrons are taken to have one mean free path λ, which isn't calculated. Correlations that make electrons heavier are left out."], "structure": {"cell": {"a": 4.268, "c": 22.553}, "sites": [["Sr", "3a", 0, 0, 0], ["Hf", "3b", 0, 0, 0.5], ["Sb", "6c", 0, 0, 0.2375]], "relaxed_in": "r²SCAN+rVV10", "starting_structure": "a calculated one from the Alexandria database"}, "values": {"plasma_frequency_eV": 2.32, "rms_fermi_velocity_1e5_m_per_s": 5.97, "resistivity_times_mean_free_path_1e-16_ohm_m2": 56.2, "lowest_plasma_frequency_eV": 1.92, "highest_plasma_frequency_eV": 2.5, "resistivity_times_mean_free_path_along_best_axis_1e-16_ohm_m2": 49.3, "resistivity_times_mean_free_path_along_worst_axis_1e-16_ohm_m2": 78.0}, "ground_state": {"method": "r²SCAN+rVV10", "program": "dft", "energy_above_hull_meV_per_atom": 0, "magnetic_order": "none"}, "notes_on_the_results": {"notes": ["The plasma frequency is 2.50 eV in the ab plane and 1.92 along c, with a root mean square of 2.32. On their own k-mesh, these sums have 0.17 states per eV and atom at the Fermi level.", "The resistivity times λ is 49.3 × 10⁻¹⁶ Ω m² in the ab plane and 78.0 along c, with a harmonic mean of 56.2."]}, "run_times": {"this_property": ["r²SCAN+rVV10 single point with band energies, 2 runs (4 atoms, 400 k-points): 13 s (bands at 80 k-points) and 18 s (bands at 208 k-points) on 4 vCPUs (AMD EPYC).", "r²SCAN+rVV10 single point with band energies, 3 runs (4 atoms, 400 k-points): from 9 s (bands at 320 k-points) to 13 s (bands at 512 k-points) on 16 vCPUs (AMD EPYC), summing to 32 s.", "BoltzTraP2, band interpolation and Boltzmann transport, 3 runs (4 atoms, 4 bands): from 5 s (80 irreducible k-points) to 7 s (512 irreducible k-points) on 4 vCPUs (AMD EPYC), summing to 17 s.", "Together these used 12 vCPU-minutes."]}}